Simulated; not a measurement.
{"formula": "RaSr3Cl8", "space_group": "I4/mmm", "property": "band gap", "method": {"name": "HSE06, without phonons or spin–orbit coupling, but for the values that name the coupling", "program": "dft"}, "notes": ["The change that spin–orbit coupling makes to the gap is from HSE06 made self-consistent with it.", "The remaining notes are on the crystal's structure and ground state.", "Nearly all the compounds of Ra from which the hull is built are copies of like elements' compounds, so a missing competing phase is likelier than usual."], "values": {"band_gap_eV": 6.5, "gap_type": "direct", "valence_top_at": "Γ", "conduction_bottom_at": "Γ", "least_direct_gap_eV": 6.5, "band_gap_with_spin_orbit_eV": 6.5, "least_direct_gap_with_spin_orbit_eV": 6.5}, "structure": {"cell": {"a": 7.093, "c": 14.165}, "sites": [["Ra", "2a", 0, 0, 0], ["Sr", "2b", 0, 0, 0.5], ["Sr", "4d", 0, 0.5, 0.25], ["Cl", "16m", 0.2414, 0.2414, 0.371]], "relaxed_in": "r²SCAN+rVV10", "starting_structure": "a guess, made by putting other elements into another crystal's structure, with its cell estimated from like compounds, by learned potentials and a fit to DFT's volumes"}, "ground_state": {"method": "r²SCAN+rVV10", "program": "dft", "energy_above_hull_meV_per_atom": 25, "band_gap_eV": 5.67, "band_gap_with_spin_orbit_eV": 5.67, "magnetic_order": "none"}, "notes_on_the_results": {"on_the_method": {"known_error": "In our tests on 19 halides to which it gave over 6 eV, HSE06 was 2 eV narrower than the measured gap on average."}}, "run_times": {"this_property": ["HSE06 single point with band energies (12 atoms, 16 k-points, bands at 4 k-points): 16 s on 16 vCPUs (Intel Xeon).", "HSE06 single point (12 atoms, 16 k-points): 19 s on 16 vCPUs (Intel Xeon).", "HSE06+SOC single point (12 atoms, 16 k-points): 1.7 min on 32 vCPUs (Intel Xeon).", "Together these used 64 vCPU-minutes."]}}